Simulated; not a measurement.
{"film": "amorphous Zn₂SiO₄", "guest": "Ru", "charge": "+2", "method": "Plane-wave PAW DFT in our DFT code, at Γ, in fixed periodic cells with one added atom of the guest. Many starts were proposed by a learned potential, and r²SCAN found every structure here, with a cutoff of 330 eV, coarse grids and a held total spin. Energies are single points at those structures, with a free spin and the program's search for lower electronic states, in r²SCAN, r²SCAN+rVV10 and PBEsol at 570 eV, and in HSE06 and DD-PBE0 at 510 eV. (The cutoffs are smooth, and the program's warnings quote their upper ends, 10% higher.) Another method may prefer another site, spin or path than r²SCAN's. DD-PBE0 is PBE0 with 1/ε∞ of exact exchange, here 0.32. A full shell with a wide gap was tested for a magnetic state only in r²SCAN. There is no spin–orbit coupling, and no thermal or zero-point term. A cell's highest filled and lowest empty Kohn–Sham levels are given where they lie at the guest, shifted for its images, which can put them outside the gap.", "cells": "The film is modelled by 5 periodic cells, with no surface, which were chosen from 8 for a low energy and a wide gap. They were quenched from the melt, with springs to keep hot anions from pairing: 5 by the learned potential NEP89, under 1 GPa, at a median of about 8 K/ps. The learned potential PET-MAD-S 1.6 then annealed each briefly and kept whichever of 320 or more local disturbances lowered it, and r²SCAN+rVV10 relaxed it to zero stress. This record uses 2 of them.", "check_against_measurements": "This film and charge haven't been checked. In the method's main check, which it missed, singly charged ions' barriers in SiO₂ and As₂Se₃ were about a quarter too low. Six looser comparisons were from 56% too low to 31% too high, and four disputed or doubtful measurements were missed by factors of 2 to 9.", "known_errors": "Cells' barriers scatter by a median 21% of their mean. A missed chain leaves a barrier too high, and a missed site too low. Searched twice as hard from another seed, 11 barriers under 2.8 eV moved by a mean of 7% (37% at worst). Higher ones are usually too high: 11 moved by a mean of 12% (39% at worst), mostly downwards. The RPA, at r²SCAN's structures, differed from 113 full shells' barriers by a mean of 4%, and VASP's r²SCAN from 14 barriers by 1%. In cells four times as large, 9 barriers at charge +1 moved by a mean of 1.4%, and 3 other saddles weren't found again. Real films have rarer and deeper traps, and other defects, than a few small cells do.", "film_alone": {"atoms_in_a_cell": {"O": 64, "Si": 16, "Zn": 32}, "density_g_per_cm3": 4.56, "r²SCAN_permittivity_at_Γ_as_a_median_of_three_cells": {"static": 9.92, "optical": 3.15}, "gap_at_Γ_eV": {"r²SCAN": 2.85, "r²SCAN+rVV10": 2.79, "PBEsol": 2.27, "HSE06": 4.15, "DD-PBE0": 5.62}}, "definitions": "A cell's barrier is the highest top on the lowest chain of hops found that takes the guest from its lowest site to a site at least 10 Å away, and counts from the lowest site. The search, in r²SCAN, pulled the guest from the low sites in many directions, ran elastic bands between some of them, converged the saddles that mattered, and relaxed to both sides of each. The other methods were run only at the first site and r²SCAN's one or two highest tops, so they can miss their own highest. It's that atom's own barrier, with no field and no other defect. The charge is the whole cell's, and the barrier has no correction for its images. The film's strain energy is that of its atoms as they stand, with the guest taken away, over the untouched film. Its lasting change compares the last site with the first, each emptied and relaxed. Two of the film's atoms count as bonded up to 0.33 Å over their covalent radii's sum, unless both are Si, Ge, B or P and they share two or more N, O or C neighbours. A bond is listed as broken or made only if their distance also changes by over 0.5 Å, and a metal's contacts with metals, Si or Ge aren't listed.", "this_charge's_mean_energy_over_the_stablest_at_mid-gap_eV": {"r²SCAN": 0.0, "HSE06": 0.0}, "methods_spread_percent_of_r²SCAN's": 3, "methods_agree_on_the_cells'_order": true, "rates": {"about": "log₁₀ of the rate a second of such a move, from each method's mean barrier, with an assumed prefactor of 10¹³ a second, no field, and the film and the charge unchanged. An error of 0.2 eV is 1.5 powers of ten at 400 °C.", "100 °C": {"r²SCAN": -26.3, "r²SCAN+rVV10": -26.4, "PBEsol": -26.8, "HSE06": -26.7, "DD-PBE0": -27.5, "r²SCAN's_slowest_and_fastest_cells": [-30.2, -22.3]}, "400 °C": {"r²SCAN": -8.8, "r²SCAN+rVV10": -8.9, "PBEsol": -9.1, "HSE06": -9.0, "DD-PBE0": -9.5, "r²SCAN's_slowest_and_fastest_cells": [-10.9, -6.6]}}, "by_cell": {"cell 1": {"search": "10 paths that a learned potential proposed, 506 pulls (2 of them drawing together atoms of the film that had lost a bond) and 19 bands met 351 sites and 83 converged saddles, in 25,304 force calls, of which the last 4,900 gained little or nothing.", "r²SCAN": {"first_site": {"film's_bonds_changed": {"broken": {"Zn–O": 18}, "made": {"Zn–O": 15, "Si–O": 1}}, "neighbours_Å": "O 1.90, O 1.96, O 2.03, O 2.19, Zn 2.45", "guest's_Bader_charge_e": 1.19, "cell's_moment_μB": 2.0, "guest's_Hirshfeld_moment_μB": 1.63, "highest_filled_level": {"over_the_film's_valence_edge_eV": 0.85, "share_on_the_guest": 0.72}, "lowest_empty_level": {"over_the_film's_valence_edge_eV": 2.03, "share_on_the_guest": 0.63}, "film's_strain_energy_eV": 4.86, "atoms_within_3.6_Å_of_the_guest_xyz": "O -0.10 -0.52 -1.82; O 0.05 0.42 1.91; O 2.01 0.08 0.30; O -2.19 -0.05 -0.12; Zn 0.27 -2.41 0.35; O -1.05 2.54 0.11; Zn -1.09 1.97 2.02; Zn -0.77 -1.07 2.89; Zn 2.00 0.80 2.38; Zn -2.33 -1.76 -1.39; Si -2.96 -0.35 1.32; Zn 0.88 -2.05 -2.38; Zn -1.14 0.59 -3.06; Zn -2.60 1.91 -1.00; Si 3.32 0.19 -0.62; O 0.49 -2.46 2.31; Si 0.24 3.41 -0.39; O -1.32 -3.20 -0.54; O -2.42 -1.73 1.96"}, "highest_top": {"distance_from_the_lowest_site_Å": 2.6, "film's_bonds_changed_since_then": {"broken": {"Zn–O": 15, "Si–O": 1}, "made": {"Zn–O": 17}}, "neighbours_Å": "O 1.97, O 2.05, O 2.11, O 2.38, Zn 2.55, Zn 2.59", "guest's_Bader_charge_e": 1.08, "cell's_moment_μB": 2.0, "guest's_Hirshfeld_moment_μB": 1.68, "highest_filled_level": {"over_the_film's_valence_edge_eV": 0.43, "share_on_the_guest": 0.68}, "lowest_empty_level": {"over_the_film's_valence_edge_eV": 1.56, "share_on_the_guest": 0.49}, "film's_strain_energy_eV": 3.17, "atoms_within_3.6_Å_of_the_guest_xyz": "O 0.80 -1.38 -1.16; O 0.30 1.74 -1.04; O -1.09 -1.69 0.65; O 1.83 0.35 1.47; Zn 0.52 -1.38 2.08; Zn -2.39 -0.12 1.00; Si -1.04 1.39 -1.98; O -2.28 1.22 -0.87; Zn -0.75 -2.63 -1.15; O -0.91 0.05 -2.83; O -0.85 -0.29 2.98; Si 2.21 -1.21 -1.93; O 3.04 0.02 -1.27; Zn 0.38 3.39 0.19; Si 2.12 1.92 1.87; Zn 3.53 -0.43 0.54"}, "hops": [{"top_eV": 2.11, "top_is": "the highest point of a pull or a band, as no saddle converged", "neighbours_at_the_top_Å": "O 1.97, O 2.02, O 2.08, O 2.12, O 2.66, Zn 2.93, Zn 2.95", "next_site_eV": 0.29, "neighbours_there_Å": "O 1.88, O 1.95, O 2.04, O 2.19, Zn 2.47, O 2.58", "guest_moves_Å": 0.0, "film's_largest_move_Å": 0.7}, {"top_eV": 2.62, "neighbours_at_the_top_Å": "O 1.97, O 2.05, O 2.11, O 2.38, Zn 2.55, Zn 2.59", "next_site_eV": 0.84, "neighbours_there_Å": "O 1.96, O 1.97, O 2.03, O 2.17, Zn 2.55, Zn 2.65", "guest_moves_Å": 5.8, "film's_largest_move_Å": 2.7, "lesser_sites_passed": 10}, {"top_eV": 1.94, "neighbours_at_the_top_Å": "O 1.94, O 2.14, O 2.35, O 2.51, O 2.54, Zn 2.56", "next_site_eV": 0.7, "neighbours_there_Å": "O 1.97, O 1.97, O 2.01, O 2.13, Zn 2.60, Zn 2.61", "guest_moves_Å": 0.0, "film's_largest_move_Å": 0.8, "lesser_sites_passed": 1}, {"top_eV": 1.72, "neighbours_at_the_top_Å": "O 1.96, O 2.05, O 2.20, O 2.25, O 2.45, Zn 2.53", "next_site_eV": 0.3, "neighbours_there_Å": "O 1.98, O 1.99, O 2.02, O 2.10, Zn 2.57, Zn 2.62", "guest_moves_Å": 2.1, "film's_largest_move_Å": 1.4, "lesser_sites_passed": 3}, {"top_eV": 2.27, "neighbours_at_the_top_Å": "O 2.08, O 2.08, O 2.12, O 2.15", "next_site_eV": 0.62, "neighbours_there_Å": "O 2.05, O 2.05, O 2.12, O 2.20, O 2.46, Zn 3.27", "guest_moves_Å": 4.2, "film's_largest_move_Å": 1.3, "lesser_sites_passed": 8}, {"top_eV": 1.28, "neighbours_at_the_top_Å": "O 2.03, O 2.08, O 2.25, O 2.32", "next_site_eV": 1.1, "neighbours_there_Å": "O 1.98, O 2.03, O 2.09, O 2.14", "guest_moves_Å": 2.4, "film's_largest_move_Å": 2.4, "lesser_sites_passed": 8}], "film's_bonds_changed_at_the_end": {"broken": {"Zn–O": 15, "Si–O": 1}, "made": {"Zn–O": 15}}, "lasting_change_in_the_film_eV": -0.09}}, "cell 2": {"search": "14 paths that a learned potential proposed, 747 pulls (8 of them drawing together atoms of the film that had lost a bond) and 36 bands met 420 sites and 96 converged saddles, in 33,421 force calls, of which the last 7,531 gained little or nothing. It had gone on from a lower site that was found after it first ended.", "r²SCAN": {"lowest_site": {"film's_bonds_changed": {"broken": {"Zn–O": 17, "Si–O": 1}, "made": {"Zn–O": 14, "Si–O": 2}}, "neighbours_Å": "O 1.91, O 1.99, O 2.02, O 2.16, Zn 2.56", "guest's_Bader_charge_e": 1.1, "cell's_moment_μB": 2.0, "guest's_Hirshfeld_moment_μB": 1.65, "highest_filled_level": {"over_the_film's_valence_edge_eV": 0.76, "share_on_the_guest": 0.75}, "lowest_empty_level": {"over_the_film's_valence_edge_eV": 2.15, "share_on_the_guest": 0.74}, "film's_strain_energy_eV": 3.55, "atoms_within_3.6_Å_of_the_guest_xyz": "O 1.77 -0.66 -0.30; O -1.82 0.81 -0.08; O 0.21 0.79 1.84; O -0.02 -0.84 -1.99; Zn -1.59 -1.70 -1.05; Si 1.58 -1.52 -1.89; Zn 2.68 1.11 -0.06; Si -1.81 2.44 -0.23; O -0.72 2.77 -1.38; Si -0.67 0.34 3.17; Zn -3.08 0.02 1.19; Zn -0.86 -2.80 1.57; Zn 0.87 2.78 1.64; O -0.73 -3.28 -0.42; O 1.98 2.91 0.00; O -1.26 3.08 1.18"}, "highest_top": {"distance_from_the_lowest_site_Å": 3.8, "film's_bonds_changed_since_then": {"broken": {"Zn–O": 2}, "made": {"Zn–O": 4}}, "neighbours_Å": "O 1.93, O 1.93, O 1.95, Zn 2.34, Zn 2.60", "guest's_Bader_charge_e": 1.02, "cell's_moment_μB": 2.0, "guest's_Hirshfeld_moment_μB": 1.57, "highest_filled_level": {"over_the_film's_valence_edge_eV": 0.5, "share_on_the_guest": 0.65}, "lowest_empty_level": {"over_the_film's_valence_edge_eV": 1.91, "share_on_the_guest": 0.61}, "film's_strain_energy_eV": 5.05, "atoms_within_3.6_Å_of_the_guest_xyz": "O -1.56 1.14 -0.11; O 1.86 -0.37 0.38; O -1.44 -1.04 -0.80; Zn -1.09 -1.56 1.37; Zn 1.13 0.29 2.32; Si -1.95 0.36 -1.67; O -0.73 1.24 -2.43; O 0.26 2.04 2.02; O 1.96 0.96 -1.92; Si 2.81 0.62 -0.55; Zn -0.73 2.81 0.44; Si 0.70 1.95 -2.25; O -0.19 -0.89 3.10; O 0.65 3.04 -1.02; O 0.57 -2.19 -2.45"}, "hops": [{"top_eV": 1.68, "neighbours_at_the_top_Å": "O 1.90, O 2.03, O 2.29, Zn 2.64, Zn 2.70, Zn 3.06", "next_site_eV": 0.82, "neighbours_there_Å": "O 1.91, O 2.07, O 2.13, O 2.35, Zn 2.69, Zn 3.04", "guest_moves_Å": 1.7, "film's_largest_move_Å": 0.9, "lesser_sites_passed": 1}, {"top_eV": 3.2, "neighbours_at_the_top_Å": "O 1.93, O 1.93, O 1.95, Zn 2.34, Zn 2.60", "next_site_eV": 1.76, "neighbours_there_Å": "O 1.94, O 1.98, O 2.03, Zn 2.54", "guest_moves_Å": 3.7, "film's_largest_move_Å": 1.8, "lesser_sites_passed": 5}, {"top_eV": 2.12, "neighbours_at_the_top_Å": "O 2.00, O 2.18, O 2.32, O 2.66, O 2.71, Zn 3.18", "next_site_eV": 2.02, "neighbours_there_Å": "O 2.01, O 2.14, O 2.16, O 2.18", "guest_moves_Å": 2.2, "film's_largest_move_Å": 0.6}, {"top_eV": 2.97, "neighbours_at_the_top_Å": "O 2.04, O 2.17, O 2.36, O 2.49, O 2.53, O 2.60", "next_site_eV": 2.41, "neighbours_there_Å": "O 2.01, O 2.02, O 2.07, O 2.12", "guest_moves_Å": 2.5, "film's_largest_move_Å": 1.8, "lesser_sites_passed": 5}, {"top_eV": 3.08, "neighbours_at_the_top_Å": "O 1.98, O 1.99, O 2.00, Zn 2.96, Zn 3.03", "next_site_eV": 1.17, "neighbours_there_Å": "O 1.99, O 2.00, O 2.03, O 2.32, Zn 2.69", "guest_moves_Å": 2.1, "film's_largest_move_Å": 0.9, "lesser_sites_passed": 1}, {"top_eV": 2.07, "neighbours_at_the_top_Å": "O 2.06, O 2.11, O 2.21, O 2.24, O 2.30", "next_site_eV": 2.01, "neighbours_there_Å": "O 2.06, O 2.09, O 2.13, O 2.28, O 2.48, Zn 2.61, O 2.68", "guest_moves_Å": 1.6, "film's_largest_move_Å": 0.4}], "film's_bonds_changed_at_the_end": {"broken": {"Zn–O": 2, "Si–O": 1}, "made": {"Zn–O": 3}}, "lasting_change_in_the_film_eV": 0.52}}}, "run_times": ["further relaxations at one charge, in r²SCAN at the searches' cutoff, in our DFT code, 2 runs (113 atoms): 186 to 221 s each on one H200.", "a stretch of the search for hops, in r²SCAN at the searches' cutoff, in our DFT code, 4 runs (113 atoms): 937 to 2,957 s each on one H200.", "searches for saddles and their ends with a learned potential, and not DFT, 6 runs (113 atoms): 691 to 917 s each on one shared H100.", "saddles from proposed paths, in r²SCAN at the searches' cutoff, in our DFT code, 2 runs (113 atoms): 634 to 750 s each on one H200.", "bands that could complete a lower chain, in r²SCAN at the searches' cutoff, in our DFT code, 3 runs (113 atoms): 92 to 115 s each on one H100.", "a stretch of the search for hops, in r²SCAN at the searches' cutoff, in our DFT code, 4 runs (113 atoms): 988 to 3,599 s each on one H100.", "single points in r²SCAN, with the search for lower states, in our DFT code, 9 runs (112 to 113 atoms): 65 to 1,282 s each on 8 vCPUs (AMD EPYC 9755, Intel Xeon 6975P-C).", "single points in r²SCAN, then r²SCAN+rVV10, then PBEsol, with the search for lower states, in our DFT code, 5 runs (113 atoms): 287 to 546 s each on 8 vCPUs (AMD EPYC 9755).", "single points in HSE06, then DD-PBE0, with the search for lower states, in our DFT code, 5 runs (113 atoms): 41 to 85 s each on one H100.", "relaxations of the film with the guest taken out, in r²SCAN at the searches' cutoff, in our DFT code, 3 runs (112 atoms): 365 to 640 s each on 4 vCPUs (AMD EPYC 9755).", "saddles from proposed paths, in r²SCAN at the searches' cutoff, in our DFT code (113 atoms): 247 s on one H100."]}